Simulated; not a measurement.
{"formula": "BaTi4O9", "space_group": "Pmmn", "property": "the electronic and static permittivities, Born charges and optical vibrations at Γ", "method": {"name": "the dielectric response, starting from the crystal as relaxed in r²SCANh", "program": "our DFT code", "run_in": "r²SCANh", "by_quantity": ["birefringence: r²SCANh, of the electrons alone, at long wavelengths; in size", "refractive index: r²SCANh, of the electrons alone, at long wavelengths"], "in_general": "Perturbation theory gives the electronic permittivity and, except in most magnets, the Born charges. Where it can't take the ground state's functional, another stands in. Harmonic vibrations give the ions' part. Against measurements, r²SCAN's electronic permittivity was typically 5% off (HSE06's 2%), at worst 31% high or 66% low, and the top frequency 3%. Across 120 crystals, r²SCAN's static permittivity was typically 4% off below 20, and 21% above. Our DFT code gives the electrons' response and force constants. A repeat uses VASP. Our own scripts take slopes where runs give only forces or Berry phases, impose symmetry and sum rules, find the modes, and apply Gonze and Lee's formulas.", "caveats": ["Our DFT code calculated the response to a field and the vibrations at Γ by perturbation theory in r²SCANh, for the relaxed crystal. The force constants come from a coarser k-mesh than usual, and are corrected by the change that r²SCAN shows between the two. The field's k-mesh was a little too coarse. So the response is corrected by two thirds of the change that r²SCAN shows from that mesh to a converged one, since HSE06's electronic permittivity changed by about that share in our tests.", "Those differ slightly, which adds to the error of any difference between the runs, and can by itself fail a check."]}, "values": {"electronic_permittivity": 4.88, "static_permittivity": 42.8, "refractive_index": 2.209, "birefringence": 0.063, "lowest_optical_vibration_at_Γ_in_cm⁻¹": 49, "highest_vibration_at_Γ_without_the_longitudinal_shift_in_cm⁻¹": 900, "highest_vibration_at_Γ_with_the_longitudinal_shift_in_cm⁻¹": 969}, "structure": {"origin_choice": 2, "cell": {"a": 3.776, "b": 14.535, "c": 6.303}, "sites": [["Ba", "2a", 0.25, 0.25, 0.2118], ["Ti", "4e", 0.25, 0.5378, 0.6953], ["Ti", "4e", 0.25, 0.6284, 0.2482], ["O", "2b", 0.25, 0.75, 0.1606], ["O", "4e", 0.25, 0.0102, 0.3483], ["O", "4e", 0.25, 0.0994, 0.7592], ["O", "4e", 0.25, 0.5954, 0.938], ["O", "4e", 0.25, 0.6508, 0.5431]], "relaxed_in": "r²SCANh", "starting_structure": "a calculated one from the Materials Project"}, "notes_on_the_results": {"notes": ["Our DFT code calculated the response to a field and the vibrations at Γ by perturbation theory in r²SCANh, for the relaxed crystal. The force constants come from a coarser k-mesh than usual, and are corrected by the change that r²SCAN shows between the two. The field's k-mesh was a little too coarse. So the response is corrected by two thirds of the change that r²SCAN shows from that mesh to a converged one, since HSE06's electronic permittivity changed by about that share in our tests. Uncorrected, its mean is 4.83.", "Electronic permittivity ε∞, with the ions held: 4.90 along a, 4.73 along b and 5.01 along c, with a mean of 4.88. Well below the gap and above the vibrations, the mean gives a refractive index of 2.209, and the birefringence is 0.063.", "Born charges in e, as means over directions, with their range over an element's sites: Ba +2.89, Ti +5.00 to +6.26, O −3.14 to −2.66.", "Static permittivity, with the ions free and the cell held: 51.9 along a, 34.7 along b and 42.0 along c, with a mean of 42.8. Of the 38.0 that the ions add to the mean, 5.32 comes from the vibration at 140 cm⁻¹ (kinetic energy 68% Ti and 32% O), 5.02 from that at 68 cm⁻¹ (69% Ba, 18% O and 13% Ti) and 4.54 from that at 275 cm⁻¹ (53% O and 46% Ti). The lowest vibration that adds 0.1 or more is at 60 cm⁻¹ (41% Ti, 40% O and 19% Ba), and adds 2.14. The polar vibrations' mean frequency, weighted by what each adds and taken over inverse squares, is 104 cm⁻¹.", "Optical vibrations at Γ, without the longitudinal shift, run from 49 to 900 cm⁻¹, and number 81. The lowest one's kinetic energy is 92% Ba, and the highest one's 89% O and 11% Ti. With the field that a long polar wave brings, the highest frequency in any direction is 969 cm⁻¹, and that vibration's kinetic energy is 80% O and 20% Ti."]}, "run_times": {"this_calculation": ["Our DFT code, r²SCANh DFPT Γ-point phonons with their ground state (28 atoms, 18 k-points): 28 min on 32 vCPUs (AMD EPYC).", "Our DFT code, r²SCAN DFPT Γ-point phonons with their ground state, 2 runs (28 atoms): 57 s (18 k-points) and 75 s (24 k-points) on 16 vCPUs.", "Our DFT code, r²SCANh single point (28 atoms, 8 k-points): 11 s on 16 vCPUs (AMD EPYC).", "Our DFT code, r²SCANh DFPT permittivity and Born charges with their ground state (28 atoms, 8 k-points): 3.9 min on 16 vCPUs (AMD EPYC).", "Our DFT code, r²SCAN DFPT permittivity and Born charges with their ground state (28 atoms, 8 k-points): 37 s on 16 vCPUs (AMD EPYC).", "Our DFT code, r²SCAN DFPT permittivity and Born charges with their ground state (28 atoms, 24 k-points, further k-points of its own for the field's response): 12 s on 16 vCPUs (AMD EPYC).", "Together these used 17 vCPU-hours."]}}